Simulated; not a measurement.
{"formula": "BaPuO2(TeO3)2", "space_group": "C2/m", "property": "relaxed structure and formation energy", "method": {"name": "r²SCAN+rVV10", "program": "dft", "known_error": "On compounds of Pa to Cm in our tests, with or without rVV10, it missed over 50 measured formation enthalpies by 0.07 to 0.08 eV per atom and 147 volumes by 2.2% on average."}, "notes": ["A learned potential took the relaxation's first steps, and DFT finished it. No distortion of lower symmetry was looked for, except any that an order of spins or orbitals brings, so the crystal may be unstable against one.", "The values with spin–orbit coupling rest on a further run, with no atom moved and the spins started along c. All the others leave it out. With Pa to Cm we haven't tested the coupling's effect on the formation energy against measurement, and it can differ much between functionals and between programs.", "The hull is built from a list of measured and predicted phases of these elements, in the same method. Most of those were relaxed by a learned potential and then loosely by DFT, which in a few left the potential's cell as it was.", "In our tests the cohesive energies of Th to Cm missed by up to 1 eV per atom.", "The density takes Pu's mass number as 244.", "A label such as O1 counts that element's sites, in the structure's order.", "Our list of phases has no other structure of this formula, so none was compared.", "A partly filled 5f shell has several states in r²SCAN, and a calculation can end in one that is up to 0.1 eV per atom above the lowest, with another gap and another ranking of the magnetic orders.", "The moments on plutonium are the spins alone, without the orbital moment, which opposes the spin and is usually as large or larger. The real moments on plutonium, and their order, may be quite different, or they may vanish.", "Plutonium has no stable isotope, so this crystal is radioactive.", "With spin–orbit coupling a gap in r²SCAN+rVV10 is usually too narrow, so it needn't be nearer the real one than the gap without.", "r²SCAN+rVV10 can choose the wrong magnetic order, or give one to a crystal that really has none."], "caution": "Some of these results are doubtful; see the notes after them.", "values": {"formation_energy_eV_per_atom": -2.113, "energy_above_hull_meV_per_atom": 109, "cohesive_energy_eV_per_atom": 4.92, "band_gap_eV": 1.43, "gap_is_direct": false, "least_direct_gap_eV": 1.48, "density_g_per_cm3": 6.34, "volume_Å3_per_atom": 16.7, "magnetic_order": "ferromagnetic", "kind_of_order_is_decided_in_this_method": false, "net_moment_μB_per_formula_unit": 2.0, "formation_energy_with_spin_orbit_eV_per_atom": -2.136, "band_gap_with_spin_orbit_eV": 1.25, "dimensions_of_bonding": 2, "is_polar": false, "nearest_neighbours_Å": {"Pu–O": 1.79, "Te–O": 1.84, "Ba–O": 2.6}, "neighbours": {"Ba": "10 O (2 at 2.60, 4 at 2.83 and 4 at 3.18 Å)", "Pu": "6 O (2 at 1.79 and 4 at 2.23 Å, the nearest two 180° apart) [PuO₆ octahedron, uneven bonds, angles 86 to 94°]", "Te": "3 O (1 at 1.84 and 2 at 1.91 Å) [TeO₃ trigonal pyramid]", "O1": "1 Te at 1.84 Å and 1 Ba at 2.60 Å", "O2": "1 Pu at 1.79 Å and 2 Ba at 3.18 Å", "O3": "1 Te at 1.91 Å, 1 Pu at 2.23 Å and 1 Ba at 2.83 Å"}, "lowest_mixture_of_other_formulas": [{"formula": "BaTe2O6", "space_group": "Cmcm", "share_of_atoms": 0.75, "formation_energy_eV_per_atom": -1.754, "structure_is_from": "the Materials Project"}, {"formula": "PuO2", "space_group": "Fm-3m", "share_of_atoms": 0.25, "formation_energy_eV_per_atom": -3.627, "structure_is_from": "the Materials Project"}], "energy_above_that_mixture_meV_per_atom": 109}, "structure": {"cell": {"a": 13.401, "b": 5.672, "c": 5.662, "beta": 111.39}, "sites": [["Ba", "2a", 0, 0, 0], ["Pu", "2d", 0, 0.5, 0.5], ["Te", "4i", 0.2142, 0, 0.713], ["O", "4i", 0.1854, 0, 0.3702], ["O", "4i", 0.4383, 0, 0.7314], ["O", "8j", 0.1146, 0.2309, 0.7356]], "relaxed_in": "r²SCAN+rVV10", "before_relaxation": {"source": "a calculated one from the Alexandria database", "space_group": "C2/m", "cell": {"a": 13.654, "b": 5.785, "c": 5.946, "beta": 110.54}, "sites": [["Ba", "2a", 0, 0, 0], ["Pu", "2d", 0, 0.5, 0.5], ["Te", "4i", 0.2059, 0, 0.6942], ["O", "4i", 0.1792, 0, 0.3666], ["O", "4i", 0.4373, 0, 0.7246], ["O", "8j", 0.1089, 0.2303, 0.7252]]}}, "notes_on_the_results": {"notes": ["Another state ties with parallel spins, which are shown by convention.", "Through its 10 O, Ba shares edges with 2 Ba, 4 Pu and 2 Te, and corners with 2 Te. Through its 6 O, Pu shares edges with 4 Ba, and corners with 4 Te. Through its 3 O, Te shares an edge with 1 Ba, and corners with 1 Ba and 2 Pu.", "The strongest bonds, judged by their lengths, form layers, and the shortest contact between those is Te–O at 2.97 Å.", "The formation energy is relative to bcc Ba, distorted δ-Pu (not its usual form, antiferromagnetic in r²SCAN+rVV10, unlike the real metal), trigonal Te and O₂ molecules.", "The magnetic order is undecided, since the lowest states are too close to rank with confidence.", "The band gap is indirect, from the zone-boundary point k = (1, 0, 0) to the zone-boundary point k = (0.5, 0.5, 0). Both edges of the gap belong to the majority spin. The least direct gap within one spin lies at a point near k = (0.1, 0.48, −0.33). r²SCAN puts the filled 5f levels of plutonium too high and the empty ones too low, so the real gap may be much wider than r²SCAN's, as it was by 1.5 to 2 eV in our tests of three dioxides. Here k is in the reciprocal axes of the conventional cell."]}, "run_times": {"relaxation_and_ground_state": ["The learned potential PET-OMat, first guess at the structure, which DFT may not use (12 atoms): 12 s on 4 vCPUs (AMD EPYC).", "r²SCAN+rVV10 single point, 7 runs: from 9 s (12 atoms, 32 k-points, light settings) to 64 s (12 atoms, 48 k-points, spin-polarised, light settings) on 4 vCPUs, summing to 3.2 min.", "r²SCAN+rVV10 single point, 10 runs (spin-polarised): from 22 s to 83 s (both of those: 24 atoms, 16 k-points, light settings) on 16 vCPUs, summing to 7.3 min.", "r²SCAN+rVV10 relaxation, 4 runs (spin-polarised): from 44 s (12 atoms, 200 k-points, 2 steps) to 3.1 min (12 atoms, 48 k-points, 16 steps) on 16 vCPUs (Intel Xeon), summing to 7.1 min.", "r²SCAN+rVV10 single point with band energies, 3 runs (12 atoms, 240 k-points, spin-polarised): from 51 s (bands at 110 k-points) to 72 s (bands at 70 k-points) on 16 vCPUs (Intel Xeon), summing to 3.1 min.", "r²SCAN+rVV10 single point with band energies (12 atoms, 32 k-points, bands at 15 k-points, spin-polarised): 2.0 min on 4 vCPUs (Intel Xeon).", "r²SCAN+rVV10+SOC single point with band energies, 2 runs (12 atoms, 32 k-points): 81 s (bands at 15 k-points) and 2.9 min (with a search for the band edges over many further k-points) on 16 vCPUs.", "Together these used 6.2 vCPU-hours."]}}